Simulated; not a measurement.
{"reaction": "W(CO)5(PF3) → W(CO)5 + PF3", "what": "Loss of PF3 from pentacarbonyl(trifluorophosphine)tungsten as a neutral molecule, in the gas", "ligands": {"CO": "carbonyl", "PF3": "trifluorophosphine"}, "about": "Each species is calculated as one uncharged molecule in vacuum, in its lowest form found, whatever its form in a real solid, liquid or vapour. Molecules are chosen to fill series, and some have never been made.", "series": ["Loss of PF3 from M(CO)5(PF3) as a neutral molecule, in the gas", "Loss of L from W(CO)5L as a neutral molecule, in the gas"], "method": {"program": "The DFT code, in Gaussian basis sets, with all electrons and scalar relativity (X2C).", "structures": "Shapes, conformers and spins were searched with the learned potential OrbMol-v2. The lowest few of each spin were then relaxed in PBE0-D3(BJ), which also gave the harmonic vibrations. That used x2c-TZVPPall on C and H, and the energies' basis on other atoms.", "energies": "Single points on those structures, each with a search for lower electronic states, in x2c-TZVPPall (quadruple zeta from K on) with added diffuse functions, and with no counterpoise correction. Open shells are unrestricted, and so is a singlet where that lowers it. Each species has the spin that is lowest in ωB97M-V, which is the main method. ωB97M(2) is a double hybrid. Its second-order term can fail badly for a partly filled d shell, above all in the first row.", "CCSD(T)": "On restricted Hartree–Fock orbitals, in x2c-TZVPPall, plus MP2's change on going to x2c-QZVPPall with added diffuse functions. Hf to Hg instead have cc-pwCVTZ-PP and cc-pwCVQZ-PP, with core potentials. The valence is correlated, with any shells just under it, and the rest is frozen. It isn't extrapolated to a complete basis.", "thermal_terms": "An ideal gas at 1 bar, of rigid rotors with PBE0-D3(BJ)'s unscaled harmonic vibrations. The entropy of modes under about 100 cm⁻¹ is damped by Grimme's formula. Only one conformer counts, so entropies and free energies of floppy molecules are rough. All the methods share these terms, and the spin–orbit shift.", "charges_and_bond_orders": "Intrinsic charges and spin populations come from the DFT code's own form of intrinsic atomic orbitals, and bond orders are Wiberg–Mayer indices in similar orbitals.", "spin_orbit_coupling": "Its shift is that of self-consistent two-component PBE0, in a triple-zeta basis with spin–orbit core potentials on heavy atoms. A light degenerate radical has its first-order lowering instead, and a free F, Cl or Br atom has its hydride's shift plus that lowering (an atom's from the DFT code's built-in PBE atom)."}, "check_against_measurements": "On 25 measured binding enthalpies of neutral ligands (mostly CO on transition metals, and amines and ethers on group 13), ωB97M-V is off by a mean of 13 kJ/mol (12%), and misses the marks that were set beforehand. Its changes between like molecules are 52% off, and 23 of the 27 clear ones have the right sign. The other methods' mean errors are PBE0-D3(BJ) 14% (a miss), r²SCAN-D4 17% (a miss), ωB97M(2) 27% (a miss), CCSD(T) 9.9% on 18. CCSD(T)'s leaves out 2 cases with a free Cu atom or opposed spins, withheld by a rule made after this check showed that such values can be far off.", "check_of_the_search": "Of 139 random reactions that were searched again, with 2.5 times the effort and other random starts, 0 of 263 species and 2 of 32 saddles came out over 4 kJ/mol lower. The largest fall in a barrier was 41 kJ/mol (13%). The reaction enthalpies moved by a mean of 0.1 kJ/mol (0.04%). That leaves out 1 whose repeat hadn't ended.", "products_less_reactants": {"enthalpy_at_298_K_kJ_per_mol": {"ωB97M-V": 181.5, "PBE0-D3(BJ)": 185.0, "r²SCAN-D4": 178.7, "ωB97M(2)": 192.0, "CCSD(T)": 182.6}, "agreement": "The 5 values agree on its sign. They span 13 kJ/mol, or 7% of ωB97M-V's.", "its_parts_kJ_per_mol": {"ωB97M-V electronic energy": 189.3, "spin–orbit shift": -1.1, "PBE0-D3(BJ) zero-point energy": -5.9, "heating to 298 K": -0.9}, "PBE0-D3(BJ)_entropy_at_298_K_J_per_mol_K": 170, "ωB97M-V_Gibbs_energy_at_1_bar_kJ_per_mol": {"298 K": 131, "500 K": 94, "700 K": 58}, "D3(BJ)_dispersion's_part_of_PBE0's_value_kJ_per_mol": 18.9}, "the_broken_bond_in_PBE0-D3(BJ)": {"ligand": "PF3", "distances_Å": {"W–P": 2.37}, "bond_order": 0.66, "relaxed_force_constant_N_per_m": 189, "ligand's_intrinsic_charge_e": 0.16, "ligand's_Bader_charge_e": -0.1, "electronic_energy_to_part_the_unrelaxed_fragments_kJ_per_mol": 205, "their_relaxation_afterwards_kJ_per_mol": {"the rest": -12, "the ligand": -1}}, "ceilings_on_the_rate": {"method": "A rough ceiling, as no path was searched: the equilibrium constant, times the rate at which the two products would rejoin if every collision of hard spheres 5 Å across did so, and at most kT/h. A barrier to rejoining, a change of spin or the need to line up makes the real rate lower, perhaps by powers of ten. It's the forward rate alone, in the high-pressure limit, so a small molecule at a reactor's pressure can be far slower, and a surface far faster. The rates aren't checked against measurements, and an error of 10 kJ/mol changes one 8-fold at 300 °C. The methods share their entropies, whose error can be tenfold too, and isn't in the spread.", "200 °C": {"log10_of_the_rate_per_s": {"ωB97M-V": -1.2, "PBE0-D3(BJ)": -1.6, "r²SCAN-D4": -0.9, "ωB97M(2)": -2.4, "CCSD(T)": -1.4}, "spread_across_methods_in_powers_of_ten": 1.5, "in_ωB97M-V": {"set_by": "the products' parting", "ΔH_kJ_per_mol": 179, "log10_of_the_prefactor_of_exp(−ΔH/RT)_per_s": 18.5}}, "300 °C": {"log10_of_the_rate_per_s": {"ωB97M-V": 2.3, "PBE0-D3(BJ)": 1.9, "r²SCAN-D4": 2.5, "ωB97M(2)": 1.3, "CCSD(T)": 2.2}, "spread_across_methods_in_powers_of_ten": 1.2, "in_ωB97M-V": {"set_by": "the products' parting", "ΔH_kJ_per_mol": 177, "log10_of_the_prefactor_of_exp(−ΔH/RT)_per_s": 18.4}}, "400 °C": {"log10_of_the_rate_per_s": {"ωB97M-V": 4.7, "PBE0-D3(BJ)": 4.5, "r²SCAN-D4": 4.9, "ωB97M(2)": 3.9, "CCSD(T)": 4.6}, "spread_across_methods_in_powers_of_ten": 1.0, "in_ωB97M-V": {"set_by": "the products' parting", "ΔH_kJ_per_mol": 176, "log10_of_the_prefactor_of_exp(−ΔH/RT)_per_s": 18.4}}}, "species": [{"species": "W(CO)5(PF3)", "name": "pentacarbonyl(trifluorophosphine)tungsten", "formula": "C5F3O5PW", "spin": "singlet", "spins_tried": ["singlet", "triplet", "quintet"], "starts_relaxed": {"by the learned potential": 28, "by DFT, until clearly higher": 3}, "in_PBE0-D3(BJ)": {"bonds_to_the_centre": [{"ligand": "CO", "count": 4, "distances_Å": {"W–C": 2.043}, "bond_order": 0.84, "relaxed_force_constant_N_per_m": 249, "ligand's_intrinsic_charge_e": -0.05}, {"ligand": "CO", "count": 1, "distances_Å": {"W–C": 2.033}, "bond_order": 0.84, "relaxed_force_constant_N_per_m": 254, "ligand's_intrinsic_charge_e": -0.02}, {"ligand": "PF3", "count": 1, "distances_Å": {"W–P": 2.37}, "bond_order": 0.66, "relaxed_force_constant_N_per_m": 189, "ligand's_intrinsic_charge_e": 0.16}], "angles_degrees": {"C–W–C": [90, 180], "C–W–P": [89, 90, 91, 179]}, "centre's_charge_e": {"intrinsic": 0.04, "Bader": 1.41}, "dipole_moment_D": 0.07, "highest_filled_level_eV": -7.3, "orbital_gap_eV": 5.3, "zero_point_energy_kJ_per_mol": 138.0, "entropy_at_298_K_J_per_mol_K": 547, "strongest_harmonic_infrared_bands_[cm⁻¹,km/mol]": [[885, 568], [895, 231], [2088, 4266], [2106, 888], [2199, 161]], "atoms_Å": "W 0.000 0.000 0.000; C 1.548 1.303 0.281; O 2.411 2.028 0.438; C 0.828 -1.279 1.346; O 1.294 -1.994 2.099; C -1.550 -1.305 -0.281; O -2.413 -2.029 -0.438; C 1.039 -0.910 -1.506; O 1.617 -1.418 -2.345; C -1.041 0.910 1.506; O -1.621 1.417 2.344; F -1.455 2.893 -1.088; P -0.940 1.503 -1.572; F -0.060 2.002 -2.758; F -2.195 1.084 -2.397"}}, {"species": "W(CO)5", "name": "pentacarbonyltungsten", "formula": "C5O5W", "spin": "singlet", "spins_tried": ["singlet", "triplet", "quintet"], "starts_relaxed": {"by the learned potential": 42, "by DFT, until clearly higher": 4}, "in_PBE0-D3(BJ)": {"bonds_to_the_centre": [{"ligand": "CO", "count": 4, "distances_Å": {"W–C": 2.04}, "bond_order": 0.85, "relaxed_force_constant_N_per_m": 238, "ligand's_intrinsic_charge_e": -0.05}, {"ligand": "CO", "count": 1, "distances_Å": {"W–C": 1.928}, "bond_order": 1.28, "relaxed_force_constant_N_per_m": 385, "ligand's_intrinsic_charge_e": -0.04}], "angles_degrees": {"C–W–C": [89, 90, 178, 179]}, "centre's_charge_e": {"intrinsic": 0.23, "Bader": 1.46}, "dipole_moment_D": 2.82, "highest_filled_level_eV": -6.98, "orbital_gap_eV": 3.47, "zero_point_energy_kJ_per_mol": 109.6, "entropy_at_298_K_J_per_mol_K": 443, "strongest_harmonic_infrared_bands_[cm⁻¹,km/mol]": [[397, 120], [589, 36], [621, 58], [2041, 1027], [2072, 4832]], "atoms_Å": "W 0.000 0.000 0.000; C 0.939 -1.096 -1.442; O 1.513 -1.698 -2.220; C -0.891 1.103 1.466; O -1.339 1.726 2.309; C 1.702 0.277 0.862; O 2.717 0.443 1.375; C -0.261 -1.689 1.114; O -0.358 -2.623 1.759; C 0.305 1.697 -1.091; O 0.524 2.650 -1.675"}}, {"species": "PF3", "name": "phosphorus trifluoride", "formula": "F3P", "smiles": "FP(F)F", "spin": "singlet"}], "run_times": ["search over shapes, conformers and spins, with the learned potential OrbMol-v2, 3 runs (4 to 15 atoms): 13 to 158 s each on 4 vCPUs (AMD EPYC).", "PBE0-D3(BJ) relaxations and vibrations, in the DFT code, 2 runs (11 to 15 atoms): 1,379 to 4,335 s each on 8 vCPUs (AMD EPYC).", "single points in four functionals, with PBE0's charges and bond orders, in the DFT code, 2 runs (11 to 15 atoms): 186 to 314 s each on 8 vCPUs (AMD EPYC).", "PBE0-D3(BJ) relaxations and vibrations, in the DFT code (4 atoms): 23 s on 4 vCPUs (AMD EPYC).", "single points in four functionals, with PBE0's charges and bond orders, in the DFT code (4 atoms): 13 s on 4 vCPUs (AMD EPYC).", "PBE0 single points without and with spin–orbit coupling, in the DFT code, 2 runs (11 to 15 atoms): 8 to 39 s each on 8 vCPUs (AMD EPYC).", "CCSD(T) in a triple-zeta basis, and MP2 in a quadruple-zeta one, in the DFT code (15 atoms): 45 s on one H200.", "CCSD(T) in a triple-zeta basis, and MP2 in a quadruple-zeta one, in the DFT code (11 atoms): 418 s on 16 vCPUs (AMD EPYC).", "PBE0 single points without and with spin–orbit coupling, in the DFT code (4 atoms): 4 s on 4 vCPUs (AMD EPYC).", "CCSD(T) in a triple-zeta basis, and MP2 in a quadruple-zeta one, in the DFT code (4 atoms): 8 s on 4 vCPUs (AMD EPYC).", "PBE0-D3(BJ) single points of the two unrelaxed fragments, in the DFT code (11 atoms): 42 s on 8 vCPUs (AMD EPYC)."]}